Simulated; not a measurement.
{"formula": "Sr2MgPd2Al", "space_group": "Ibam", "property": "electric field gradients and quadrupole couplings", "method": {"name": "r²SCAN", "program": "our DFT code", "known_error": "In our tests on 74 crystals, 83 quadrupole couplings of various elements lay typically 10% from the measured ones, and within 25% four times in five, though small ones can be far off."}, "notes": ["The gradients are for atoms at rest. Vzz is the tensor's principal value of largest size. A coupling is the size of eQVzz/h, for the isotope's tabulated quadrupole moment Q (Stone, IAEA, INDC(NDS)-0833, 2021).", "The gradient at Pd is what is left of large parts that cancel. In our repeats of gradients over 0.3 × 10²¹ V/m² that passed our other checks, our DFT code's and VASP's sizes differed by over a quarter at 3 of 36 sites of Pd and 12 of 55 of Pt."], "caution": "Some of these results are doubtful; see the notes after them.", "values": {"sites": {"Sr": {"Vzz_1e21_V_per_m2": 2.19, "asymmetry": 0.08, "isotope": "87Sr", "quadrupole_coupling_size_MHz": 16.2, "highest_NQR_line_MHz": 2.7}, "Mg": {"Vzz_1e21_V_per_m2": -0.4, "asymmetry": 0.91, "isotope": "25Mg", "quadrupole_coupling_size_MHz": 1.94, "highest_NQR_line_MHz": 0.52}, "Pd": {"Vzz_1e21_V_per_m2": -2.51, "asymmetry": 0.93, "isotope": "105Pd", "quadrupole_coupling_size_MHz": 40.1, "highest_NQR_line_MHz": 10.7}, "Al": {"Vzz_1e21_V_per_m2": -0.32, "asymmetry": 0.32, "Vzz_axis": "along b", "isotope": "27Al", "quadrupole_coupling_size_MHz": 1.14, "highest_NQR_line_MHz": 0.335}}}, "structure": {"cell": {"a": 6.184, "b": 15.565, "c": 6.243}, "sites": [["Sr", "8j", 0.25, 0.17, 0], ["Mg", "4a", 0, 0, 0.25], ["Pd", "8j", 0.2271, 0.4062, 0], ["Al", "4b", 0.5, 0, 0.25]], "relaxed_in": "r²SCAN", "starting_structure": "a calculated one from the Alexandria database"}, "ground_state": {"method": "r²SCAN", "program": "our DFT code", "energy_above_hull_meV_per_atom": 21, "magnetic_order": "none"}, "notes_on_the_results": {"notes": ["At Al, a coarser mesh of k-points changes the gradient by 7%.", "By Löwdin's projections, Al's p orbital along the axis of Vzz holds 0.79 electrons, and the two across it 0.75 each on average. These counts move charge from anions to cations, so they compare only between sites with like neighbours, and to about 0.03 electron. In our tests an imbalance of under 0.2 electron followed the gradient poorly.", "At Sr, Mg and Pd, a coarser mesh of k-points may change the gradient by up to a quarter, or by 0.04 × 10²¹ V/m² where it is small.", "Where the asymmetry is near 1, Vzz's sign and axis say little."]}, "run_times": {"this_property": ["Our DFT code, r²SCAN single point with electric field gradients, 2 runs (12 atoms): 15 s (288 k-points) and 19 s (768 k-points) on 16 vCPUs.", "Our DFT code, r²SCAN single point (12 atoms, 288 k-points): 16 s on 16 vCPUs (AMD EPYC).", "Together these used 13 vCPU-minutes."]}}